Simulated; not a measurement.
{"formula": "MgCo3P8O24", "space_group": "C2", "property": "band gap and magnetic moments under pressure", "method": {"name": "r²SCAN+U (U = 2.3 eV on Co), from cells of slightly less and more volume with the shape and atoms relaxed, at 0 K", "program": "dft", "known_error": "In our tests of r²SCAN on nine mostly stiff crystals without moments, the gap's dE/d ln V was on average 1.0 eV from the measured one and its dE/dP 7 meV per GPa, though a soft crystal's error per GPa can be many times that, and those tests say nothing of a magnet's slopes."}, "notes": ["The remaining notes are on the crystal's structure and ground state.", "In our tests on oxides, the gap in r²SCAN with a U missed measured ones by 0.5 eV on average, and was about as often too wide as too narrow.", "r²SCAN+U can choose the wrong magnetic order, or give one to a crystal that really has none."], "values": {"gap_slope_with_pressure_meV_per_GPa": -21.7, "gap_slope_with_log_volume_eV": 1.47, "least_direct_gap_slope_with_log_volume_eV": 1.51, "log_moment_slope_with_log_volume": 0.0, "hydrostatic_bulk_modulus_GPa": 67.8}, "structure": {"cell": {"a": 11.792, "b": 8.285, "c": 10.01, "beta": 119.03}, "sites": [["Mg", "2a", 0, 0.0053, 0], ["Co", "2b", 0, 0.8988, 0.5], ["Co", "4c", 0.2494, 0.203, 0.2497], ["P", "4c", 0.0089, 0.6919, 0.2272], ["P", "4c", 0.0099, 0.2155, 0.7281], ["P", "4c", 0.1963, 0.4629, 0.4457], ["P", "4c", 0.1976, 0.4446, 0.9469], ["O", "4c", 0.0288, 0.834, 0.1539], ["O", "4c", 0.0312, 0.0748, 0.6544], ["O", "4c", 0.0462, 0.193, 0.1659], ["O", "4c", 0.0476, 0.7113, 0.6666], ["O", "4c", 0.0757, 0.346, 0.3997], ["O", "4c", 0.0773, 0.5623, 0.9013], ["O", "4c", 0.1438, 0.5989, 0.316], ["O", "4c", 0.1447, 0.309, 0.8171], ["O", "4c", 0.1993, 0.0329, 0.0716], ["O", "4c", 0.2016, 0.8726, 0.5733], ["O", "4c", 0.2332, 0.3763, 0.0979], ["O", "4c", 0.233, 0.5307, 0.5971]], "relaxed_in": "r²SCAN+U (U = 2.3 eV on Co)", "starting_structure": "a guess, made by putting other elements into another crystal's structure, and relaxing or resizing it with learned potentials"}, "ground_state": {"method": "r²SCAN+U", "program": "dft", "energy_above_hull_meV_per_atom": 0, "band_gap_eV": 3.81, "magnetic_order": "antiferromagnetic"}, "notes_on_the_results": {"notes": ["With 2% less and more volume (steps of 0.02 in ln V), and the shape and atoms relaxed, in the same magnetic order, the pressure changes by +1.41 and −1.30 GPa, which is a bulk modulus of 67.8 GPa. Each 1% of volume changes a by 0.52%, b by 0.20% and c by 0.35%, and the angles too.", "The r²SCAN+U gap changes by −30 meV when squeezed and by +29 meV when stretched, so dE/d ln V is 1.47 eV and dE/dP is −21.7 meV per GPa.", "The least direct gap changes by −31 meV when squeezed and by +30 meV when stretched, so its dE/d ln V is 1.51 eV and its dE/dP is −22.3 meV per GPa.", "The integral of the spin density's size, which is 0.25 μB per atom, changes by 0.00% when squeezed and by 0.00% when stretched, so d ln m/d ln V is 0.00."]}, "run_times": {"this_property": ["r²SCAN+U relaxation in a fixed cell, 7 runs (72 atoms, 60 k-points, spin-polarised): from 2.5 min (2 steps) to 7.2 min (7 steps) on 16 vCPUs (AMD EPYC), summing to 34 min.", "r²SCAN+U single point with band energies, 3 runs (72 atoms, 60 k-points, bands at 22 k-points, spin-polarised): 1.9 to 2.8 min each on 16 vCPUs (AMD EPYC), summing to 7.5 min.", "Together these used 11 vCPU-hours."]}}